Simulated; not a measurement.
{"formula": "Cu2HgSiS4", "space_group": "Pmn2_1", "property": "core-level binding energy in X-ray photoemission", "of": {"line": "S 2p3/2"}, "method": {"name": "HSE06 without the valence electrons' spin–orbit coupling, with a core electron taken out of one atom in a supercell of 32 atoms, and the valence electrons relaxed (ΔSCF)", "program": "dft", "known_error": "In our tests without moments, this calculation in HSE06 missed 25 measured lines of B to Ti by 0.45 eV on average, mostly on the low side."}, "notes": ["The hole leaves the supercell charged. The DFT code adds 0.30 eV for its periodic images, with the electrons' permittivity of 7.6 to 8.5 that it gives in r²SCAN.", "Counted from the valence band's top, an energy tells as much of that top as of the atom's charge, and a spectrum that is counted from the Fermi level would lie higher.", "The sites of S are numbered as the structure lists them, and a value without a site is the mean over its atoms.", "The energies are the calculation's own, with no measured line to set their scale. In the supercell, the DFT code's search for a lower state of the electrons was off. Satellites, vibrations and surfaces are left out.", "The remaining notes are on the crystal's structure and ground state.", "r²SCAN puts Cu's and Ag's filled d levels too high, so such a compound's gap is typically 0.6 to 1.1 eV too narrow, and can close."], "values": {"binding_energy_from_the_valence_band_top_eV": 161.33, "binding_energy_from_the_valence_band_top_by_site_eV": {"S1": 161.41, "S2": 161.27, "S3": 161.32}, "counted_from": "the valence band's top"}, "structure": {"cell": {"a": 7.611, "b": 6.447, "c": 6.267}, "sites": [["Cu", "4b", 0.2489, 0.1734, 0], ["Hg", "2a", 0, 0.3479, 0.4949], ["Si", "2a", 0, 0.6812, 0.0056], ["S", "2a", 0, 0.3575, 0.0894], ["S", "2a", 0, 0.7117, 0.6648], ["S", "4b", 0.2228, 0.8407, 0.1362]], "relaxed_in": "r²SCAN", "starting_structure": "a calculated one from the Materials Project"}, "ground_state": {"method": "r²SCAN", "program": "dft", "energy_above_hull_meV_per_atom": 0, "magnetic_order": "none"}, "notes_on_the_results": {"notes": ["The same calculation in plain r²SCAN gives a mean of 164.03 eV. Part of that difference is the core's own, and alike in all of the element's crystals."]}, "run_times": {"this_property": ["HSE06 single point (16 atoms, 32 k-points): 68 s on 16 vCPUs (AMD EPYC).", "r²SCAN DFPT permittivity and Born charges with their ground state (16 atoms, 120 k-points, 1,440-point k-mesh for the field's response in a reduced basis): 5.5 min on 16 vCPUs (AMD EPYC).", "pydefect, image-charge correction: 2 s on 4 vCPUs (Intel Xeon).", "HSE06 ΔSCF core-level binding energy from a ground state and a spin-polarised core-hole run, 2 runs (32 atoms, 16 k-points): 14 to 16 min each on 16 vCPUs (AMD EPYC).", "HSE06 ΔSCF core-level binding energy from a ground state and a spin-polarised core-hole run (32 atoms, 16 k-points): 11 min on 32 vCPUs (AMD EPYC).", "r²SCAN single point (16 atoms, 32 k-points): 18 s on 4 vCPUs (Intel Xeon).", "r²SCAN ΔSCF core-level binding energy from a ground state and a spin-polarised core-hole run, 3 runs (32 atoms, 16 k-points): 31 to 46 s each on 16 vCPUs (AMD EPYC), summing to 2.0 min.", "Together these used 16 vCPU-hours."]}}